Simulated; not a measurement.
{"formula": "Ba5Rh2Au2", "space_group": "Cmce", "property": "Mössbauer parameters", "of": {"nucleus": "197Au"}, "method": {"name": "r²SCAN", "program": "dft", "known_error": "Those of linear gold(I) were 11 to 38% too small, and those of square-planar gold(III) up to 1.9 mm/s off, most of all where the measured one is near zero."}, "notes": ["Spin–orbit coupling is left out, which can move the gradients at and beside Au. In our tests it moved some heavy elements' by next to nothing, and Bi's in Bi₂Se₃ by over half.", "The line was fitted to shifts from −1.47 to +2.45 mm/s, so one outside that range may be further off."], "values": {"sites": {"Au": {"isomer_shift_mm_per_s": null, "quadrupole_splitting_mm_per_s": -0.84, "Vzz_1e21_V_per_m2": -7.9, "asymmetry": 0.15, "Vzz_axis": "at 29° to its shortest bond (to Ba)"}}}, "structure": {"cell": {"a": 16.589, "b": 8.503, "c": 8.378}, "sites": [["Ba", "4a", 0, 0, 0], ["Ba", "16g", 0.1294, 0.1715, 0.3323], ["Rh", "8f", 0, 0.1191, 0.608], ["Au", "8d", 0.2065, 0, 0]], "relaxed_in": "r²SCAN", "starting_structure": "a calculated one from the Alexandria database"}, "ground_state": {"method": "r²SCAN", "program": "dft", "energy_above_hull_meV_per_atom": 36, "magnetic_order": "none"}, "notes_on_the_results": {"notes": ["The parameters are for atoms at rest. Velocities are for the γ ray of 77.3 keV. The splitting has the sign of eQVzz, for the ground level's tabulated quadrupole moment Q of +547 mb (Stone, IAEA, INDC(NDS)-0833, 2021).", "At Au the isomer shift comes out as +8.21 mm/s.", "By Löwdin's projections in the DFT code, Au's d orbitals hold 9.73 electrons, and dxy + dx²−y² − (dxz + dyz)/2 − dz² is −0.02, with z along the axis of Vzz. These counts move charge from anions to cations, so they compare only between sites with like neighbours, and to about 0.03 electron. A positive imbalance makes Vzz more positive, but uneven p orbitals, which aren't counted, often outweigh it.", "The isomer shift is against a source in Pt, from the density at the nucleus by a straight line that is fitted to the measured shifts of 12 sites. It misses those by nearly a fifth of their range, so the shift isn't given as a value."]}, "run_times": {"this_property": ["r²SCAN single point with electric field gradients (18 atoms, 320 k-points): 2.3 min on 4 vCPUs (Intel Xeon).", "r²SCAN single point with electric field gradients on a coarser k-mesh as a check (18 atoms, 144 k-points): 2.1 min on 4 vCPUs (Intel Xeon).", "r²SCAN single point (18 atoms, 144 k-points): 38 s on 16 vCPUs (Intel Xeon).", "Together these used 28 vCPU-minutes."]}}